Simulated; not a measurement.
{"formula": "HfTi2Rh", "space_group": "Immm", "property": "magnetic ground state among collinear orders", "method": {"name": "r²SCAN", "program": "dft", "known_error": "On metals with no moment on V to Ni or in an f shell in our tests, it told rightly whether a magnet has a net moment or is an antiferromagnet in 4 of 7, gave moments to 7 of 18 that have no magnetic order, and made weak magnets' moments several times too large. Its competing phases and elements may have used any of our builds. Put on one zero, their energies agreed within 0.13 meV per atom in nine of ten, but about one magnetic run in fifty ended in another state."}, "notes": ["The moments are spins alone, and a site's is that within a sphere whose radius is about 0.4 of its atom's shortest bond.", "The values with spin–orbit coupling rest on a further run, with no atom moved and the spins started along c. All the others leave it out.", "r²SCAN can give a metal moments that are too large, or that the real one lacks, and can choose the wrong order."], "caution": "Some of these results are doubtful; see the notes after them.", "structure": {"cell": {"a": 3.252, "b": 4.415, "c": 9.505}, "sites": [["Hf", "2a", 0, 0, 0], ["Ti", "4j", 0.5, 0, 0.266], ["Rh", "2c", 0.5, 0.5, 0]], "relaxed_in": "r²SCAN", "starting_structure": "a calculated one from the Alexandria database"}, "values": {"magnetic_order": "antiferromagnetic", "kind_of_order_is_decided_in_this_method": false, "net_moment_μB_per_formula_unit": 0.0, "site_moments_μB": {"Ti": [0.46, -0.46]}, "with_spin_orbit": {"sizes_of_spin_moments_μB": {"Ti": 0.47}}, "without_it_on_the_same_k_points": {"sizes_of_spin_moments_μB": {"Ti": 0.47}}, "list_of_orders": [{"order": "the ground state's order (spins opposed in none of the Ti–Ti pairs at 2.76 Å, none at 4.41 Å and all at 4.45 Å)", "energy_meV_per_magnetic_atom": -3.1}, {"order": "parallel spins", "energy_meV_per_magnetic_atom": 0}, {"order": "spins opposed in 1/4 of the Ti–Ti pairs at 2.76 Å, half at 4.41 Å and all at 4.45 Å", "energy_meV_per_magnetic_atom": 7.3}, {"order": "spins opposed in half of the Ti–Ti pairs at 2.76 Å, none at 4.41 Å and none at 4.45 Å", "energy_meV_per_magnetic_atom": 8.0}]}, "ground_state": {"method": "r²SCAN", "program": "dft", "energy_above_hull_meV_per_atom": 24}, "notes_on_the_results": {"notes": ["By their coarse meshes of k-points, the list's energies can be several meV off.", "The magnetic order is undecided, since the lowest states are too close to rank with confidence. One of them has a net moment of 1.2 μB per formula unit, and the values are for another. Spins are parallel out to 4.42 Å, and opposed in all of the Ti–Ti pairs at 4.45 Å and in all at 5.06 Å. The spins form alternating (001) layers, 4.8 Å apart.", "This is the lowest state found from 12 collinear starts. The list's distances and energies, per Ti, are from rougher runs with fewer k-points, on the structure relaxed from parallel spins. With the two compared states relaxed and with the full k-points, this state lies 2.9 meV per Ti below parallel spins. The list leaves out further states, from +13.6 up."]}}